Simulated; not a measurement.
{"formula": "Na5Tb4Si4O16F", "space_group": "I-4", "property": "vacancy", "of": {"defect": "Tb vacancy", "charge": 0}, "method": {"name": "r²SCAN supercell, relaxed in a fixed cell", "program": "our DFT code", "known_error": "In 25 pure metals the vacancy's energy was 0.3 eV from the measured one on average and up to 1.1 eV off, and five vacancies other than O's in compounds with a gap were 0.2 to 1.1 eV too low; no alloy or metallic compound was checked, and of magnetic compounds only two oxides, whose O vacancies were 0.3 and 0.9 eV too high."}, "notes": ["Only the neutral defect was calculated, though in a crystal with a gap a charged one may cost less.", "The remaining notes are on the crystal's structure and ground state.", "Tb is calculated as trivalent, with its 4f electrons held in the core, so their moment and levels are left out. Its PAW file is pslibrary's, regenerated with an added f projector that was set by agreement with VASP.", "Tb's filled 4f level can really lie above the anions' bands, and narrow the gap greatly.", "The gap in r²SCAN is usually too narrow, unless a real 4f level lies inside it."], "caution": "Some of these results are doubtful; see the notes after them.", "structure": {"cell": {"a": 11.59, "c": 5.411}, "sites": [["Na", "2a", 0, 0, 0], ["Na", "8g", 0.0891, 0.3945, 0.4889], ["Tb", "8g", 0.1157, 0.8177, 0.4761], ["Si", "8g", 0.1036, 0.2471, 0.9891], ["O", "8g", 0.0339, 0.208, 0.7416], ["O", "8g", 0.0486, 0.1853, 0.2313], ["O", "8g", 0.1092, 0.3869, 0.0191], ["O", "8g", 0.2032, 0.7644, 0.0657], ["F", "2b", 0, 0, 0.5]], "relaxed_in": "r²SCAN", "starting_structure": "a calculated one from the Materials Project"}, "values": {"formation_energy_with_its_atom_put_in_its_element_eV": null, "element_as": null, "change_of_net_moment_without_4f_moments_muB": null}, "ground_state": {"method": "r²SCAN", "program": "our DFT code", "energy_above_hull_meV_per_atom": 0, "magnetic_order_without_4f_moments": "none"}, "notes_on_the_results": {"notes": ["Those differ slightly, which adds to the error of any difference between the runs, and can by itself fail a check.", "Its energy isn't settled. It changes the moments of atoms over 5.0 Å away by up to 0.3 μB, so either its own holes or electrons have settled far from it, or the whole supercell has turned magnetic. In a supercell of 90 atoms that repeats every 11.5 Å, the calculation gave 14.91 eV for the vacancy, against hcp Tb (space group P6_3/mmc; taken without spin, though weak 5d moments would lower that metal by about 20 meV per atom in r²SCAN with 4f frozen). The cell's net moment changed by 1.00 μB. A lone vacancy's energy in this crystal may be very different, so nothing here counts as a value. A learned potential (PET-OMat) gave DFT its first guess. Eight further starting structures for DFT had a new bond between two of the vacancy's anions, or one anion moved into the empty site. Those gave no clearly lower form."]}, "run_times": {"this_property": ["The learned potential PET-OMat, relaxations of a supercell with a vacancy (89 atoms, 1 defect position): 2.9 min on 16 vCPUs (AMD EPYC).", "Our DFT code, r²SCAN relaxation in a fixed cell, 23 runs (2×2×2 k-mesh): from 29 s (90 atoms, 7 steps) to 4.7 min (89 atoms, 16 steps) on 16 vCPUs, summing to 42 min.", "Our DFT code, r²SCAN single point, 26 runs (89 atoms, spin-polarised): from 34 s to 2.5 min (both of those: 2×2×2 k-mesh) on 16 vCPUs, summing to 27 min.", "Our DFT code, r²SCAN single point, 2 runs (30 atoms): 18 s (24 k-points) and 25 s (48 k-points) on 4 vCPUs (Intel Xeon).", "Our DFT code, r²SCAN single point, 8 runs (89 atoms, 2×2×2 k-mesh, spin-polarised): 91 s to 4.2 min each on 16 vCPUs, summing to 22 min.", "Together these used 25 vCPU-hours.", "Its runs, timed or not, include those on the perfect crystal, but not any shared ones behind its element's energy."]}}